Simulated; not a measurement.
{"formula": "Ba2Mn2OSe2F2", "space_group": "I4/mmm", "property": "effective masses", "method": {"name": "r²SCAN without spin–orbit coupling or phonons, as the bare bands' conductivity masses, averaged over each edge's carriers at 300 K", "program": "The DFT code and BoltzTraP2 26.3.1", "known_error": "We have no test on magnets, whose masses depend strongly on the functional."}, "notes": ["A carrier's mass is the harmonic mean over directions.", "The distance to the next band is the least at one k-point, among the states within 0.1 eV of the edge.", "The moments are held in their order, which a real crystal may have lost at 300 K. Another order, even of nearly the same energy, can halve or double a heavy mass.", "Values are capped at 50 mₑ. A heavier mass is only rough, and the interpolation's noise can make it far too light.", "The remaining notes are on the crystal's structure and ground state.", "r²SCAN can choose the wrong magnetic order, or give one to a crystal that really has none."], "caution": "Some of these results are doubtful; see the notes after them.", "values": {"electron_mass_mₑ": 1.0, "electron_masses_by_direction_mₑ": {"in the ab plane": 0.73, "along c": 8.5}, "electron_density_of_states_mass_mₑ": 1.2, "effective_density_of_conduction_states_at_300_K_per_cm3": 3.2e+19, "distance_to_the_next_conduction_band_of_its_spin_eV": 0.0, "hole_mass_mₑ": 2.5, "hole_masses_by_direction_mₑ": {"in the ab plane": 1.7, "along c": "over 50"}, "hole_density_of_states_mass_mₑ": 5.8, "effective_density_of_valence_states_at_300_K_per_cm3": 3.5e+20, "distance_to_the_next_valence_band_of_its_spin_eV": 0.0}, "structure": {"cell": {"a": 4.239, "c": 19.89}, "sites": [["Ba", "4e", 0, 0, 0.1715], ["Mn", "4c", 0, 0.5, 0], ["O", "2a", 0, 0, 0], ["Se", "4e", 0, 0, 0.4073], ["F", "4d", 0, 0.5, 0.25]], "relaxed_in": "r²SCAN", "starting_structure": "a calculated one from the Materials Project"}, "ground_state": {"method": "r²SCAN", "program": "dft", "energy_above_hull_meV_per_atom": 0, "magnetic_order": "antiferromagnetic"}, "notes_on_the_results": {"notes": ["Holes: 1.68 mₑ in the ab plane and over 2700 along c, with a harmonic mean of 2.51. Their density-of-states mass, with all bands and valleys, is 5.77 mₑ. Two bands of one spin meet at the edge.", "The gap of these bands, 1.49 eV, is well under HSE06's, 2.66, so their edges may be other states than the real ones, or have other shapes.", "The magnetic cell is twice as large as the crystal's primitive cell. That folds the bands, so the next band can be the same one, brought from another wavevector.", "The remaining notes are on the crystal's structure and ground state.", "Without a U, the gap in r²SCAN of a compound with moments on an open d shell can be several times too narrow."]}, "run_times": {"this_property": ["r²SCAN single point with band energies, 7 runs (18 atoms, 128 k-points, spin-polarised): from 12 s (bands at 1 k-point) to 1.8 min (bands at 240 k-points) on 16 vCPUs, summing to 5.8 min.", "BoltzTraP2, band interpolation and Boltzmann transport (18 atoms, 8 bands, 558 irreducible k-points): 14 s on 4 vCPUs (AMD EPYC).", "Together these used 94 vCPU-minutes."]}}